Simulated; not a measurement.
{"formula": "HgCdTe2", "space_group": "P-4m2", "property": "band gap", "method": {"name": "HSE06, without phonons or spin–orbit coupling, but for the values that name the coupling", "program": "dft"}, "notes": ["The change that spin–orbit coupling makes to the gap is from HSE06 made self-consistent with it.", "The gap with the coupling is the one to compare with measurement.", "In our tests on 16 gaps under 4 eV, HSE06 with the coupling was 0.2 eV narrower than measured on average, and it can be 1 eV narrower in an ionic crystal.", "The remaining notes are on the crystal's structure and ground state.", "The ground state's two gaps alone don't show whether spin–orbit coupling has inverted the bands."], "caution": "Some of these results are doubtful; see the notes after them.", "values": {"band_gap_eV": 0.72, "gap_type": "direct", "valence_top_at": "Γ", "conduction_bottom_at": "Γ", "least_direct_gap_eV": 0.72, "band_gap_with_spin_orbit_eV": 0.42, "least_direct_gap_with_spin_orbit_eV": 0.42}, "structure": {"cell": {"a": 4.615, "c": 6.511}, "sites": [["Hg", "1a", 0, 0, 0], ["Cd", "1c", 0.5, 0.5, 0.5], ["Te", "2g", 0, 0.5, 0.2511]], "relaxed_in": "r²SCAN+rVV10", "starting_structure": "an ordered model of a disordered alloy, made by putting other elements into a structure from the Materials Project or the Crystallography Open Database and relaxing it with the learned potential PET-OMat"}, "ground_state": {"method": "r²SCAN+rVV10", "program": "dft", "energy_above_hull_meV_per_atom": 5, "band_gap_eV": 0.3, "band_gap_with_spin_orbit_eV": 0.06, "magnetic_order": "none"}, "notes_on_the_results": {"notes": ["In so narrow a gap the coupling may have inverted the bands, which this calculation doesn't check."], "on_the_method": {"known_error": "In our tests on 27 semiconductors to which it gave under 1 eV, HSE06 missed the measured gap by 0.2 eV on average."}}, "run_times": {"this_property": ["HSE06 single point (4 atoms, 108 k-points): 9 s on 16 vCPUs (Intel Xeon Platinum 8488C).", "HSE06+SOC single point (4 atoms, 108 k-points): 40 s on 16 vCPUs (AMD EPYC).", "HSE06+SOC single point with band energies (4 atoms, 108 k-points, bands at 3 k-points): 1.8 min on 16 vCPUs (AMD EPYC).", "Together these used 42 vCPU-minutes."]}}